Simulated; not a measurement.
{"formula": "SrAuSb", "space_group": "P6_3/mmc", "property": "band gap", "method": {"name": "HSE06, without phonons or spin–orbit coupling, but for the values that name the coupling", "program": "dft", "known_error": "In our tests HSE06 closed several narrow gaps, of up to 0.3 eV, and an optical one of 0.75 eV. A zero can also be false where the real crystal has a lower symmetry."}, "caution": "The crystal's structure or ground state is in some doubt; see the notes after the results.", "values": {"band_gap_eV": 0.0, "band_gap_with_spin_orbit_eV": 0.0}, "structure": {"cell": {"a": 4.7, "c": 8.68}, "sites": [["Sr", "2a", 0, 0, 0], ["Au", "2c", "1/3", "2/3", 0.25], ["Sb", "2d", "1/3", "2/3", 0.75]], "relaxed_in": "r²SCAN+rVV10", "starting_structure": "a calculated one from the Open Quantum Materials Database"}, "ground_state": {"method": "r²SCAN+rVV10", "program": "dft", "energy_above_hull_meV_per_atom": 0, "band_gap_eV": 0.0, "band_gap_with_spin_orbit_eV": 0.0, "magnetic_order": "none"}, "notes_on_the_results": {"notes": ["The valence and conduction bands overlap, by at least 0.16 eV.", "When HSE06 is made self-consistent with spin–orbit coupling, any gap is still under 0.05 eV.", "The remaining notes are on the crystal's structure and ground state.", "The crystal's relaxation began in space group P6_3mc with 6 atoms in the primitive cell, and ended within 0.03 Å of the higher symmetry of space group P6_3/mmc.", "Learned potentials relaxed some other structures of this formula and put them higher, and DFT didn't calculate them, so one may still be lower."]}, "run_times": {"this_property": ["HSE06 single point with band energies (6 atoms, 108 k-points, bands at 3 k-points): 27 s on 16 vCPUs (AMD EPYC).", "HSE06+SOC single point with band energies (6 atoms, 108 k-points, bands at 3 k-points): 3.0 min on 16 vCPUs (AMD EPYC).", "Together these used 54 vCPU-minutes."]}}